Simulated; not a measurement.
{"material": "RhSn₂ on GaSb(001)", "family": "metallic compounds on III–V and II–VI semiconductors", "design": {"semiconductor": "GaSb", "face": "(001)", "contact": "RhSn2"}, "name": "RhSn₂ on GaSb(001)", "semiconductor": "GaSb", "semiconductor_face": "(001)", "contact": "RhSn2", "contact_structure": "relaxed from COD 1523795", "contact_space_group": "I4/mcm", "spin": "none, so any magnetic order is left out", "terminating_element": null, "segregated_element": null, "method": "Periodic cells of alternating semiconductor and contact, each with two interfaces and its own orientation of the contact, which takes the strain. The learned potential PET-MAD chose each cell's endings and arrangement. Our DFT code then relaxed all but the semiconductor's middle in r²SCAN (PAW, 480 eV). A barrier joins r²SCAN's Fermi level to the bulk's HSE06 band edges through the electrostatic potential in that middle, with spin–orbit coupling in the valence edge. It and the interface energy are means of the cell's two interfaces. The interface energy is against the bulk semiconductor and the strained contact, whose strain energy is the learned potential's, at the chemical potentials given, which are in the middle of any range that is left free, and against the pure element for any added atoms. That with no reservoir has each cell at the potentials that favour it least, of those that the two crystals allow. A relaxation has settled once its forces are under 0.12 eV/Å and the next step promises under 0.03 eV, or once they are under 0.35 eV/Å and two steps have gained under 0.03 eV.", "check_against_measurements": {"summary": "This method failed its comparison with measurements on such contacts. Against 47 published barriers of cleanly laid contacts on III–V crystals, nearly all pure metals and two on an antimony-covered face, it was 0.30 eV off (root mean square), and 0.19 eV too low on average. The difference between two contacts on one crystal was 0.22 eV off, which is worse than the 0.17 eV of predicting none, though the difference between two semiconductors under one metal did beat that. These compounds, the ordered alloys and interface energies are unchecked. So these values are this method's, and aren't known to be a real contact's.", "properties": {}}, "notes": ["every interface is clean and at 0 K; the search lets the outer 3 to 4 Å of each crystal mix, which for a reactive metal can take up most or all of the contact, as that may be only 11 Å thick", "the search is short and can miss the lowest arrangement, and the barriers have no image lowering or band bending", "the k-mesh is shifted to leave out the zone's centre, so states at a band's very edge aren't sampled; a negative barrier means that the Fermi level lies in the band, and its size is rough", "VASP supplied the band edges' small steps from the k-mesh to the true extrema, and the spin–orbit shift"], "caution": "Some of these results are doubtful; see the notes after them.", "electron_barrier_eV": 0.36, "hole_barrier_eV": 0.18, "hse06_band_gap_eV": 0.54, "interface_energy_J_per_m2": 0.55, "interface_energy_with_no_reservoir_J_per_m2": 0.82, "values_are": "means over the cells", "cells_without_a_result": 0, "barrier_standard_error_eV": 0.08, "barrier_standard_error_is": "from these cells' scatter", "chemical_potentials_against_the_elements_eV": {"Ga": -0.23, "Sb": -0.23, "Rh": -0.66, "Sn": -0.33}, "cells": [{"contact_face": "(101)", "contact_strains_percent": [1.1, 0.8], "area_angstrom2": 112.8, "formula": "Ga55Rh30Sb54Sn55", "electron_barrier_eV": 0.51, "hole_barrier_eV": 0.03, "interface_energy_J_per_m2": 0.58, "rough_electron_barriers_at_the_semiconductors_upper_and_lower_faces_from_the_field_in_its_middle_eV": [0.64, 0.38], "k_mesh": [4, 2, 1], "largest_force_eV_per_angstrom": 0.078, "relaxation_settled": true, "thickest_mixed_layer_angstrom": 0.7, "contact_atoms": 85, "contact_atoms_over_3.6_angstrom_from_the_semiconductors": 56, "structure_from_the_learned_potential": {"lattice_angstrom": [[8.672, 0.0, 0.0], [0.0, 13.008, 0.0], [-3.34, 3.83, 43.262]], "species": ["Sn", "Sn", "Sn", "Sn", "Rh", "Rh", "Rh", "Rh", "Sn", "Sn", "Sn", "Sn", "Sn", "Sn", "Sn", "Sn", "Rh", "Rh", "Rh", "Ga", "Rh", "Sn", "Sn", "Sn", "Sb", "Sb", "Sb", "Sb", "Sb", "Sb", "Ga", "Ga", "Ga", "Ga", "Ga", "Ga", "Sb", "Sb", "Sb", "Sb", "Sb", "Sb", "Ga", "Ga", "Ga", "Ga", "Ga", "Ga", "Sb", "Sb", "Sb", "Sb", "Sb", "Sb", "Ga", "Ga", "Ga", "Ga", "Ga", "Ga", "Sb", "Sb", "Sb", "Sb", "Sb", "Sb", "Ga", "Ga", "Ga", "Ga", "Ga", "Ga", "Sb", "Sb", "Sb", "Sb", "Sb", "Sb", "Ga", "Ga", "Ga", "Ga", "Ga", "Ga", "Sb", "Sb", "Sb", "Sb", "Sb", "Sb", "Ga", "Ga", "Ga", "Ga", "Ga", "Ga", "Sb", "Sb", "Sb", "Sb", "Sb", "Sb", "Ga", "Ga", "Ga", "Ga", "Ga", "Ga", "Sb", "Sb", "Sb", "Sb", "Sb", "Sb", "Ga", "Ga", "Ga", "Ga", "Ga", "Ga", "Sb", "Sb", "Sb", "Sb", "Sb", "Sb", "Ga", "Ga", "Ga", "Ga", "Rh", "Rh", "Ga", "Ga", "Sn", "Sn", "Sn", "Sn", "Rh", "Sn", "Rh", "Rh", "Sn", "Rh", "Sn", "Sn", "Sn", "Sn", "Sn", "Sn", "Rh", "Rh", "Rh", "Rh", "Sn", "Sn", "Sn", "Sn", "Sn", "Sn", "Sn", "Sn", "Rh", "Rh", "Rh", "Rh", "Sn", "Sn", "Sn", "Sn", "Sn", "Sn", "Sn", "Sn", "Rh", "Rh", "Rh", "Rh", "Sn", "Sn", "Sn", "Sn", "Sn", "Sn", "Sn", "Sn", "Rh", "Rh", "Rh", "Rh", "Sn", "Sn", "Sn", "Sn"], "cartesian_positions_angstrom": [[4.679, 11.304, -17.831], [4.617, 4.769, -17.837], [0.294, 8.045, -17.785], [0.325, 1.511, -17.748], [2.052, 3.706, -17.516], [6.365, 6.976, -17.468], [1.996, 10.235, -17.408], [6.472, 0.48, -17.398], [3.862, 1.475, -17.086], [8.186, 4.758, -17.053], [3.787, 8.019, -16.935], [8.139, 11.278, -16.938], [6.603, 2.625, -15.72], [2.232, 12.38, -15.637], [6.517, 9.069, -15.625], [2.212, 5.737, -15.598], [4.048, 10.385, -15.412], [4.021, 3.618, -15.39], [8.318, 6.91, -15.363], [1.698, 2.496, -15.299], [8.469, 0.523, -15.106], [5.752, 5.793, -15.047], [1.321, 9.139, -14.917], [5.7, 12.594, -14.853], [0.016, 11.342, -13.299], [4.32, 1.98, -13.281], [8.648, 2.605, -13.1], [8.586, 5.859, -12.983], [4.291, 10.079, -12.863], [4.34, 7.145, -12.825], [6.592, 10.799, -11.634], [2.2, 2.142, -11.602], [6.384, 2.253, -11.592], [2.054, 10.875, -11.551], [2.08, 6.472, -11.501], [6.505, 6.508, -11.38], [6.504, 0.011, -10.105], [2.239, 4.295, -9.988], [2.19, 0.013, -10.004], [2.052, 8.684, -9.979], [6.625, 8.719, -9.928], [6.443, 4.318, -9.912], [4.328, 8.701, -8.524], [8.658, 0.009, -8.502], [0.024, 4.306, -8.482], [4.371, 0.002, -8.477], [4.318, 4.336, -8.354], [0.018, 8.673, -8.31], [4.338, 2.142, -6.887], [4.333, 6.552, -6.912], [4.338, 10.842, -6.927], [-0.001, 2.155, -6.92], [0.003, 6.458, -6.888], [0.0, 10.884, -6.886], [6.504, 10.84, -5.366], [6.504, 2.168, -5.366], [6.504, 6.504, -5.366], [2.168, 10.84, -5.366], [2.168, 2.168, -5.366], [2.168, 6.504, -5.366], [6.504, 13.008, -3.833], [6.504, 4.336, -3.833], [6.504, 8.672, -3.833], [2.168, 13.008, -3.833], [2.168, 4.336, -3.833], [2.168, 8.672, -3.833], [0.0, 8.672, -2.3], [0.0, 0.0, -2.3], [0.0, 4.336, -2.3], [4.336, 8.672, -2.3], [4.336, 0.0, -2.3], [4.336, 4.336, -2.3], [0.0, 10.84, -0.766], [0.0, 2.168, -0.766], [0.0, 6.504, -0.766], [4.336, 10.84, -0.766], [4.336, 2.168, -0.766], [4.336, 6.504, -0.766], [2.168, 6.504, 0.766], [2.168, 10.84, 0.766], [2.168, 2.168, 0.766], [6.504, 6.504, 0.766], [6.504, 10.84, 0.766], [6.504, 2.168, 0.766], [2.168, 8.672, 2.3], [2.168, 13.008, 2.3], [2.168, 4.336, 2.3], [6.504, 8.672, 2.3], [6.504, 13.008, 2.3], [6.504, 4.336, 2.3], [4.336, 4.336, 3.833], [4.336, 8.672, 3.833], [4.336, 0.0, 3.833], [0.0, 4.336, 3.833], [0.0, 8.672, 3.833], [0.0, 0.0, 3.833], [4.336, 6.504, 5.366], [4.336, 10.84, 5.366], [4.336, 2.168, 5.366], [0.0, 6.504, 5.366], [0.0, 10.84, 5.366], [0.0, 2.168, 5.366], [6.503, 2.165, 6.902], [6.503, 6.526, 6.89], [6.503, 10.849, 6.941], [2.168, 2.148, 6.94], [2.168, 6.468, 6.9], [2.169, 10.867, 6.891], [2.19, 8.679, 8.353], [6.477, 4.351, 8.391], [6.498, 8.655, 8.455], [2.151, 4.323, 8.465], [6.517, 0.034, 8.49], [2.171, 12.978, 8.513], [0.066, 8.611, 9.892], [4.284, 8.609, 9.954], [8.594, 4.334, 9.958], [4.362, 4.373, 9.977], [4.357, 13.001, 10.069], [-0.001, 12.976, 10.091], [0.083, 6.498, 11.482], [8.558, 10.69, 11.557], [4.568, 10.738, 11.552], [4.17, 2.254, 11.563], [4.204, 6.501, 11.568], [0.06, 2.242, 11.603], [6.491, 7.428, 12.77], [2.221, 10.894, 12.818], [2.054, 3.718, 12.907], [6.435, 1.963, 12.934], [2.116, 6.24, 13.184], [6.562, 9.992, 13.205], [6.698, 12.272, 13.865], [2.115, 8.494, 13.93], [0.752, 12.974, 14.846], [0.162, 6.334, 14.929], [4.461, 3.174, 14.966], [4.757, 9.69, 15.013], [2.22, 10.588, 15.285], [3.904, 6.394, 15.268], [6.44, 7.539, 15.275], [6.255, 1.192, 15.281], [8.224, 9.734, 15.327], [2.009, 4.221, 15.344], [8.214, 3.099, 15.532], [3.878, 12.88, 15.557], [6.549, 5.318, 16.86], [2.224, 2.042, 16.921], [6.718, 11.854, 16.965], [2.341, 8.478, 17.018], [8.366, 0.993, 17.365], [8.404, 7.563, 17.382], [4.121, 10.85, 17.414], [4.025, 4.346, 17.429], [1.461, 5.372, 17.741], [1.487, 11.82, 17.73], [5.847, 8.609, 17.753], [5.798, 2.125, 17.785], [8.546, 3.228, 19.088], [4.236, 6.5, 19.1], [8.572, 9.72, 19.093], [4.23, 12.997, 19.105], [1.633, 7.525, 19.505], [6.005, 10.764, 19.509], [1.634, 1.057, 19.467], [5.98, 4.282, 19.488], [7.71, 6.461, 19.812], [3.397, 9.738, 19.855], [7.727, 12.982, 19.853], [3.368, 3.227, 19.847], [1.81, 5.359, 21.233], [6.158, 8.608, 21.233], [1.81, 11.876, 21.234], [6.15, 2.11, 21.237], [3.563, 7.565, 21.583], [7.912, 10.818, 21.598], [3.553, 1.047, 21.593], [7.888, 4.301, 21.614], [0.971, 8.623, 21.967], [5.314, 11.871, 21.965], [0.968, 2.107, 21.962], [5.304, 5.362, 21.96], [8.066, 6.468, 23.312], [3.733, 9.731, 23.342], [8.08, 12.98, 23.389], [3.759, 3.214, 23.365], [1.13, 10.796, 23.719], [5.485, 1.026, 23.696], [1.176, 4.273, 23.705], [5.467, 7.551, 23.688], [7.218, 9.761, 24.089], [2.891, 12.991, 24.098], [7.229, 3.223, 24.12], [2.904, 6.481, 24.08]]}, "structure_relaxed_in_r2scan": {"lattice_angstrom": [[8.672, 0.0, 0.0], [0.0, 13.008, 0.0], [-3.388, 3.809, 43.275]], "species": ["Sn", "Sn", "Sn", "Sn", "Rh", "Rh", "Rh", "Rh", "Sn", "Sn", "Sn", "Sn", "Sn", "Sn", "Sn", "Sn", "Rh", "Rh", "Rh", "Ga", "Rh", "Sn", "Sn", "Sn", "Sb", "Sb", "Sb", "Sb", "Sb", "Sb", "Ga", "Ga", "Ga", "Ga", "Ga", "Ga", "Sb", "Sb", "Sb", "Sb", "Sb", "Sb", "Ga", "Ga", "Ga", "Ga", "Ga", "Ga", "Sb", "Sb", "Sb", "Sb", "Sb", "Sb", "Ga", "Ga", "Ga", "Ga", "Ga", "Ga", "Sb", "Sb", "Sb", "Sb", "Sb", "Sb", "Ga", "Ga", "Ga", "Ga", "Ga", "Ga", "Sb", "Sb", "Sb", "Sb", "Sb", "Sb", "Ga", "Ga", "Ga", "Ga", "Ga", "Ga", "Sb", "Sb", "Sb", "Sb", "Sb", "Sb", "Ga", "Ga", "Ga", "Ga", "Ga", "Ga", "Sb", "Sb", "Sb", "Sb", "Sb", "Sb", "Ga", "Ga", "Ga", "Ga", "Ga", "Ga", "Sb", "Sb", "Sb", "Sb", "Sb", "Sb", "Ga", "Ga", "Ga", "Ga", "Ga", "Ga", "Sb", "Sb", "Sb", "Sb", "Sb", "Sb", "Ga", "Ga", "Ga", "Ga", "Rh", "Rh", "Ga", "Ga", "Sn", "Sn", "Sn", "Sn", "Rh", "Sn", "Rh", "Rh", "Sn", "Rh", "Sn", "Sn", "Sn", "Sn", "Sn", "Sn", "Rh", "Rh", "Rh", "Rh", "Sn", "Sn", "Sn", "Sn", "Sn", "Sn", "Sn", "Sn", "Rh", "Rh", "Rh", "Rh", "Sn", "Sn", "Sn", "Sn", "Sn", "Sn", "Sn", "Sn", "Rh", "Rh", "Rh", "Rh", "Sn", "Sn", "Sn", "Sn", "Sn", "Sn", "Sn", "Sn", "Rh", "Rh", "Rh", "Rh", "Sn", "Sn", "Sn", "Sn"], "cartesian_positions_angstrom": [[4.689, 11.304, -17.834], [4.642, 4.792, -17.846], [0.313, 8.063, -17.782], [0.338, 1.531, -17.778], [2.09, 3.706, -17.539], [6.393, 6.968, -17.518], [1.984, 10.273, -17.429], [6.498, 0.486, -17.395], [3.851, 1.502, -17.101], [8.2, 4.801, -17.052], [3.786, 8.044, -16.938], [8.113, 11.273, -16.961], [6.601, 2.656, -15.746], [2.22, 12.395, -15.666], [6.516, 9.048, -15.6], [2.214, 5.733, -15.594], [4.009, 10.375, -15.404], [4.023, 3.62, -15.36], [8.316, 6.925, -15.354], [1.705, 2.496, -15.322], [8.488, 0.658, -15.066], [5.777, 5.821, -15.054], [1.378, 9.156, -14.908], [5.663, 12.605, -14.878], [0.026, 11.392, -13.342], [4.3, 1.978, -13.287], [8.628, 2.58, -13.033], [8.569, 5.818, -13.01], [4.286, 10.074, -12.853], [4.364, 7.147, -12.821], [6.621, 10.784, -11.647], [2.199, 2.126, -11.573], [6.356, 2.246, -11.572], [2.045, 10.886, -11.553], [2.08, 6.452, -11.524], [6.507, 6.478, -11.365], [6.489, -0.007, -10.105], [2.234, 4.29, -9.987], [2.182, 0.003, -9.978], [2.028, 8.674, -10.003], [6.631, 8.705, -9.938], [6.431, 4.304, -9.892], [4.318, 8.694, -8.552], [8.64, 0.002, -8.5], [0.018, 4.3, -8.48], [4.367, -0.008, -8.467], [4.306, 4.328, -8.342], [0.013, 8.662, -8.306], [4.337, 2.135, -6.886], [4.329, 6.553, -6.92], [4.336, 10.828, -6.934], [-0.002, 2.15, -6.92], [0.003, 6.448, -6.889], [-0.0, 10.88, -6.891], [6.504, 10.84, -5.366], [6.504, 2.168, -5.366], [6.504, 6.504, -5.366], [2.168, 10.84, -5.366], [2.168, 2.168, -5.366], [2.168, 6.504, -5.366], [6.504, 13.008, -3.833], [6.504, 4.336, -3.833], [6.504, 8.672, -3.833], [2.168, 13.008, -3.833], [2.168, 4.336, -3.833], [2.168, 8.672, -3.833], [0.0, 8.672, -2.3], [0.0, 0.0, -2.3], [0.0, 4.336, -2.3], [4.336, 8.672, -2.3], [4.336, 0.0, -2.3], [4.336, 4.336, -2.3], [0.0, 10.84, -0.766], [0.0, 2.168, -0.766], [0.0, 6.504, -0.766], [4.336, 10.84, -0.766], [4.336, 2.168, -0.766], [4.336, 6.504, -0.766], [2.168, 6.504, 0.766], [2.168, 10.84, 0.766], [2.168, 2.168, 0.766], [6.504, 6.504, 0.766], [6.504, 10.84, 0.766], [6.504, 2.168, 0.766], [2.168, 8.672, 2.3], [2.168, 13.008, 2.3], [2.168, 4.336, 2.3], [6.504, 8.672, 2.3], [6.504, 13.008, 2.3], [6.504, 4.336, 2.3], [4.336, 4.336, 3.833], [4.336, 8.672, 3.833], [4.336, 0.0, 3.833], [0.0, 4.336, 3.833], [0.0, 8.672, 3.833], [0.0, 0.0, 3.833], [4.336, 6.504, 5.366], [4.336, 10.84, 5.366], [4.336, 2.168, 5.366], [0.0, 6.504, 5.366], [0.0, 10.84, 5.366], [0.0, 2.168, 5.366], [6.504, 2.165, 6.894], [6.504, 6.536, 6.884], [6.505, 10.851, 6.939], [2.17, 2.16, 6.94], [2.169, 6.48, 6.895], [2.17, 10.872, 6.887], [2.207, 8.693, 8.355], [6.483, 4.358, 8.372], [6.511, 8.663, 8.461], [2.154, 4.342, 8.461], [6.532, 0.04, 8.49], [2.18, 12.981, 8.51], [0.087, 8.624, 9.896], [4.299, 8.614, 9.964], [8.596, 4.358, 9.933], [4.373, 4.394, 9.951], [4.371, 12.996, 10.056], [0.014, 12.967, 10.089], [0.091, 6.505, 11.486], [8.596, 10.699, 11.571], [4.597, 10.757, 11.577], [4.182, 2.272, 11.532], [4.207, 6.502, 11.57], [0.079, 2.265, 11.572], [6.495, 7.301, 12.813], [2.261, 10.96, 12.835], [2.076, 3.696, 12.873], [6.456, 1.971, 12.887], [2.125, 6.246, 13.186], [6.611, 10.037, 13.222], [6.657, 12.322, 13.8], [2.108, 8.5, 13.897], [0.777, 12.902, 14.828], [0.16, 6.323, 14.921], [4.388, 3.11, 15.007], [4.791, 9.688, 15.001], [2.267, 10.558, 15.301], [3.899, 6.378, 15.296], [6.438, 7.528, 15.286], [6.261, 1.243, 15.238], [8.246, 9.706, 15.368], [2.003, 4.21, 15.335], [8.225, 3.1, 15.579], [3.911, 12.858, 15.583], [6.554, 5.31, 16.874], [2.227, 2.028, 16.941], [6.718, 11.828, 16.987], [2.382, 8.466, 17.047], [8.362, 0.958, 17.327], [8.426, 7.58, 17.394], [4.14, 10.851, 17.444], [3.999, 4.319, 17.467], [1.45, 5.373, 17.732], [1.498, 11.799, 17.719], [5.845, 8.597, 17.757], [5.803, 2.119, 17.796], [8.548, 3.237, 19.074], [4.236, 6.493, 19.101], [8.579, 9.722, 19.095], [4.23, 13.003, 19.107], [1.62, 7.533, 19.537], [6.0, 10.767, 19.54], [1.615, 1.048, 19.477], [5.966, 4.268, 19.51], [7.705, 6.457, 19.826], [3.379, 9.728, 19.865], [7.707, 12.978, 19.848], [3.345, 3.225, 19.879], [1.806, 5.351, 21.251], [6.163, 8.595, 21.244], [1.802, 11.875, 21.24], [6.148, 2.099, 21.221], [3.55, 7.544, 21.597], [7.906, 10.798, 21.597], [3.521, 1.035, 21.601], [7.861, 4.314, 21.634], [0.943, 8.618, 21.982], [5.284, 11.857, 21.961], [0.932, 2.106, 21.963], [5.271, 5.358, 21.977], [8.065, 6.478, 23.31], [3.721, 9.734, 23.325], [8.056, 12.998, 23.382], [3.746, 3.215, 23.368], [1.075, 10.824, 23.722], [5.467, 1.005, 23.652], [1.152, 4.257, 23.713], [5.438, 7.565, 23.7], [7.184, 9.77, 24.122], [2.865, 12.996, 24.129], [7.191, 3.223, 24.136], [2.862, 6.478, 24.102]]}}, {"contact_face": "(110)", "contact_strains_percent": [1.1, -4.7], "area_angstrom2": 75.2, "formula": "Ga36Rh24Sb32Sn39", "electron_barrier_eV": 0.25, "hole_barrier_eV": 0.29, "interface_energy_J_per_m2": 0.44, "k_mesh": [4, 4, 1], "largest_force_eV_per_angstrom": 0.119, "relaxation_settled": true, "thickest_mixed_layer_angstrom": 0.3, "contact_atoms": 63, "contact_atoms_over_3.6_angstrom_from_the_semiconductors": 39, "structure_from_the_learned_potential": {"lattice_angstrom": [[-8.672, 0.0, 0.0], [-4.336, -8.672, 0.0], [-0.002, -3.634, 41.547]], "species": ["Sn", "Sn", "Sn", "Sn", "Sn", "Sn", "Sn", "Sn", "Sn", "Rh", "Rh", "Rh", "Rh", "Ga", "Ga", "Rh", "Rh", "Ga", "Ga", "Sb", "Sb", "Sb", "Sb", "Ga", "Ga", "Ga", "Ga", "Sb", "Sb", "Sb", "Sb", "Ga", "Ga", "Ga", "Ga", "Sb", "Sb", "Sb", "Sb", "Ga", "Ga", "Ga", "Ga", "Sb", "Sb", "Sb", "Sb", "Ga", "Ga", "Ga", "Ga", "Sb", "Sb", "Sb", "Sb", "Ga", "Ga", "Ga", "Ga", "Sb", "Sb", "Sb", "Sb", "Ga", "Ga", "Ga", "Ga", "Sb", "Sb", "Sb", "Sb", "Ga", "Ga", "Ga", "Ga", "Sb", "Sb", "Sb", "Sb", "Ga", "Ga", "Ga", "Ga", "Sn", "Sn", "Sn", "Rh", "Rh", "Rh", "Rh", "Rh", "Rh", "Sn", "Sn", "Sn", "Sn", "Sn", "Sn", "Sn", "Sn", "Sn", "Sn", "Sn", "Sn", "Rh", "Rh", "Rh", "Rh", "Rh", "Rh", "Sn", "Sn", "Sn", "Sn", "Sn", "Sn", "Sn", "Sn", "Sn", "Sn", "Sn", "Sn", "Rh", "Rh", "Rh", "Rh", "Rh", "Rh", "Sn", "Sn", "Sn"], "cartesian_positions_angstrom": [[-2.889, -0.744, -14.782], [-7.225, -3.59, -14.792], [-5.783, -0.744, -14.782], [-10.122, -3.591, -14.794], [-11.581, -6.501, -14.656], [-5.762, -6.5, -14.658], [-8.671, -6.499, -13.203], [-4.335, -3.639, -12.996], [-8.671, -0.685, -12.991], [-6.656, -4.927, -12.578], [-6.657, -8.071, -12.573], [-10.687, -8.07, -12.572], [-10.688, -4.926, -12.579], [-8.672, -3.487, -12.068], [-4.336, -0.839, -12.06], [-6.504, -2.166, -11.875], [-2.171, -2.166, -11.878], [-5.538, -6.498, -10.997], [-11.82, -6.497, -11.005], [-6.496, -4.06, -9.998], [-2.159, -0.273, -9.997], [-6.52, -0.27, -10.0], [-2.184, -4.058, -10.001], [-8.676, -4.305, -8.47], [-4.341, -0.03, -8.47], [-4.338, -4.273, -8.439], [-8.674, -0.059, -8.439], [-4.336, -6.502, -6.961], [-8.672, -6.504, -6.96], [-8.672, -2.189, -6.865], [-4.336, -2.144, -6.864], [-6.504, -2.168, -5.366], [-2.168, -2.168, -5.366], [-6.504, -6.504, -5.366], [-10.84, -6.504, -5.366], [-6.504, 0.0, -3.833], [-2.168, 0.0, -3.833], [-6.504, -4.336, -3.833], [-10.84, -4.336, -3.833], [-4.336, -4.336, -2.3], [-8.672, -4.336, -2.3], [0.0, 0.0, -2.3], [-4.336, 0.0, -2.3], [-4.336, -2.168, -0.766], [-8.672, -2.168, -0.766], [-4.336, -6.504, -0.766], [-8.672, -6.504, -0.766], [-10.84, -6.504, 0.766], [-6.504, -6.504, 0.766], [-6.504, -2.168, 0.766], [-2.168, -2.168, 0.766], [-10.84, -4.336, 2.3], [-6.504, -4.336, 2.3], [-6.504, 0.0, 2.3], [-2.168, 0.0, 2.3], [-4.336, 0.0, 3.833], [0.0, 0.0, 3.833], [-4.336, -4.336, 3.833], [-8.672, -4.336, 3.833], [-8.672, -6.504, 5.366], [-4.336, -6.504, 5.366], [-4.336, -2.168, 5.366], [-8.672, -2.168, 5.366], [-2.168, -2.186, 6.902], [-6.504, -2.184, 6.902], [-10.84, -6.49, 6.902], [-6.505, -6.49, 6.903], [-6.505, -0.001, 8.4], [-2.169, -0.003, 8.4], [-10.8, -4.339, 8.489], [-6.548, -4.336, 8.486], [-8.673, -8.621, 9.917], [-8.673, -0.056, 9.916], [-4.339, -4.341, 9.954], [-8.673, -4.342, 10.147], [-4.339, -2.11, 11.43], [-4.339, -6.57, 11.433], [-8.673, -2.092, 11.603], [-8.674, -6.591, 11.609], [-6.27, -1.71, 13.176], [-2.41, -1.714, 13.176], [-6.267, -6.97, 13.183], [-11.086, -6.966, 13.184], [-4.337, -4.346, 14.492], [-8.674, -7.158, 14.639], [-8.674, -1.531, 14.636], [-6.506, -0.009, 15.064], [-2.171, -0.01, 15.062], [-2.199, -2.882, 15.452], [-6.476, -2.882, 15.452], [-6.476, -5.812, 15.461], [-10.873, -5.809, 15.46], [-4.338, -1.417, 16.024], [-4.339, -7.278, 16.034], [-8.674, -4.346, 16.05], [-1.453, -1.438, 17.628], [-10.127, -7.246, 17.638], [-7.224, -1.439, 17.63], [-7.224, -7.245, 17.641], [-5.769, -4.348, 17.671], [-2.906, -4.348, 17.674], [-4.337, -1.464, 19.065], [-8.673, -4.35, 19.09], [-4.338, -7.227, 19.082], [-6.505, -0.012, 19.871], [-2.174, -2.908, 19.951], [-6.505, -5.786, 19.984], [-6.502, -2.908, 19.95], [-10.843, -5.788, 19.983], [-2.171, -0.012, 19.872], [-8.675, -1.456, 20.729], [-4.339, -4.346, 20.767], [-8.675, -7.246, 20.736], [-5.774, -1.451, 22.201], [-10.107, -4.35, 22.252], [-5.774, -7.24, 22.233], [-7.241, -4.351, 22.256], [-11.575, -7.241, 22.235], [-2.903, -1.452, 22.204], [-4.338, -4.34, 23.729], [-8.674, -7.246, 23.709], [-8.673, -1.461, 23.696], [-6.516, -2.887, 24.495], [-10.842, -5.795, 24.574], [-2.163, -0.032, 24.471], [-6.507, -5.795, 24.576], [-6.512, -0.031, 24.469], [-2.159, -2.887, 24.494], [-8.675, -4.324, 25.432], [-4.339, -7.275, 25.42], [-4.338, -1.459, 25.371]]}, "structure_relaxed_in_r2scan": {"lattice_angstrom": [[-8.672, 0.0, 0.0], [-4.336, -8.672, 0.0], [-0.003, -3.66, 41.639]], "species": ["Sn", "Sn", "Sn", "Sn", "Sn", "Sn", "Sn", "Sn", "Sn", "Rh", "Rh", "Rh", "Rh", "Ga", "Ga", "Rh", "Rh", "Ga", "Ga", "Sb", "Sb", "Sb", "Sb", "Ga", "Ga", "Ga", "Ga", "Sb", "Sb", "Sb", "Sb", "Ga", "Ga", "Ga", "Ga", "Sb", "Sb", "Sb", "Sb", "Ga", "Ga", "Ga", "Ga", "Sb", "Sb", "Sb", "Sb", "Ga", "Ga", "Ga", "Ga", "Sb", "Sb", "Sb", "Sb", "Ga", "Ga", "Ga", "Ga", "Sb", "Sb", "Sb", "Sb", "Ga", "Ga", "Ga", "Ga", "Sb", "Sb", "Sb", "Sb", "Ga", "Ga", "Ga", "Ga", "Sb", "Sb", "Sb", "Sb", "Ga", "Ga", "Ga", "Ga", "Sn", "Sn", "Sn", "Rh", "Rh", "Rh", "Rh", "Rh", "Rh", "Sn", "Sn", "Sn", "Sn", "Sn", "Sn", "Sn", "Sn", "Sn", "Sn", "Sn", "Sn", "Rh", "Rh", "Rh", "Rh", "Rh", "Rh", "Sn", "Sn", "Sn", "Sn", "Sn", "Sn", "Sn", "Sn", "Sn", "Sn", "Sn", "Sn", "Rh", "Rh", "Rh", "Rh", "Rh", "Rh", "Sn", "Sn", "Sn"], "cartesian_positions_angstrom": [[-2.891, -0.732, -14.83], [-7.224, -3.593, -14.834], [-5.778, -0.737, -14.82], [-10.113, -3.613, -14.848], [-11.576, -6.5, -14.681], [-5.77, -6.505, -14.683], [-8.671, -6.498, -13.152], [-4.327, -3.649, -13.027], [-8.679, -0.682, -13.013], [-6.633, -4.903, -12.593], [-6.657, -8.106, -12.586], [-10.704, -8.1, -12.584], [-10.692, -4.901, -12.596], [-8.67, -3.472, -12.117], [-4.34, -0.869, -12.099], [-6.51, -2.159, -11.812], [-2.166, -2.165, -11.802], [-5.523, -6.508, -11.047], [-11.798, -6.499, -11.029], [-6.491, -4.05, -9.998], [-2.159, -0.27, -9.986], [-6.514, -0.276, -9.983], [-2.17, -4.061, -9.99], [-8.663, -4.31, -8.47], [-4.337, -0.026, -8.464], [-4.336, -4.277, -8.434], [-8.671, -0.061, -8.424], [-4.336, -6.503, -6.948], [-8.672, -6.503, -6.947], [-8.672, -2.198, -6.865], [-4.335, -2.144, -6.866], [-6.504, -2.168, -5.366], [-2.168, -2.168, -5.366], [-6.504, -6.504, -5.366], [-10.84, -6.504, -5.366], [-6.504, 0.0, -3.833], [-2.168, 0.0, -3.833], [-6.504, -4.336, -3.833], [-10.84, -4.336, -3.833], [-4.336, -4.336, -2.3], [-8.672, -4.336, -2.3], [0.0, 0.0, -2.3], [-4.336, 0.0, -2.3], [-4.336, -2.168, -0.766], [-8.672, -2.168, -0.766], [-4.336, -6.504, -0.766], [-8.672, -6.504, -0.766], [-10.84, -6.504, 0.766], [-6.504, -6.504, 0.766], [-6.504, -2.168, 0.766], [-2.168, -2.168, 0.766], [-10.84, -4.336, 2.3], [-6.504, -4.336, 2.3], [-6.504, 0.0, 2.3], [-2.168, 0.0, 2.3], [-4.336, 0.0, 3.833], [0.0, 0.0, 3.833], [-4.336, -4.336, 3.833], [-8.672, -4.336, 3.833], [-8.672, -6.504, 5.366], [-4.336, -6.504, 5.366], [-4.336, -2.168, 5.366], [-8.672, -2.168, 5.366], [-2.169, -2.18, 6.902], [-6.503, -2.179, 6.902], [-10.841, -6.485, 6.9], [-6.503, -6.485, 6.9], [-6.504, 0.006, 8.398], [-2.168, 0.006, 8.396], [-10.805, -4.334, 8.478], [-6.539, -4.333, 8.477], [-8.671, -8.584, 9.914], [-8.674, -0.062, 9.914], [-4.336, -4.329, 9.967], [-8.672, -4.328, 10.103], [-4.335, -2.086, 11.416], [-4.335, -6.564, 11.428], [-8.672, -2.112, 11.587], [-8.667, -6.538, 11.592], [-6.273, -1.706, 13.158], [-2.399, -1.708, 13.158], [-6.276, -6.962, 13.166], [-11.061, -6.973, 13.162], [-4.334, -4.338, 14.525], [-8.668, -7.157, 14.66], [-8.673, -1.523, 14.641], [-6.501, -0.005, 15.022], [-2.169, -0.002, 15.012], [-2.211, -2.865, 15.436], [-6.464, -2.862, 15.43], [-6.456, -5.82, 15.462], [-10.878, -5.824, 15.451], [-4.337, -1.396, 16.064], [-4.332, -7.297, 16.073], [-8.671, -4.34, 16.01], [-1.456, -1.448, 17.634], [-10.131, -7.251, 17.646], [-7.217, -1.452, 17.637], [-7.215, -7.247, 17.648], [-5.769, -4.349, 17.683], [-2.901, -4.35, 17.678], [-4.338, -1.47, 19.093], [-8.675, -4.36, 19.077], [-4.334, -7.231, 19.114], [-6.5, -0.015, 19.863], [-2.175, -2.923, 19.958], [-6.504, -5.794, 20.015], [-6.516, -2.922, 19.977], [-10.832, -5.791, 20.038], [-2.166, -0.019, 19.879], [-8.677, -1.469, 20.755], [-4.34, -4.358, 20.803], [-8.666, -7.248, 20.764], [-5.774, -1.477, 22.242], [-10.098, -4.36, 22.297], [-5.77, -7.251, 22.274], [-7.244, -4.359, 22.299], [-11.575, -7.255, 22.268], [-2.906, -1.47, 22.241], [-4.339, -4.356, 23.765], [-8.671, -7.26, 23.736], [-8.675, -1.482, 23.722], [-6.514, -2.916, 24.581], [-10.836, -5.811, 24.622], [-2.171, -0.041, 24.523], [-6.499, -5.814, 24.623], [-6.512, -0.041, 24.514], [-2.165, -2.914, 24.563], [-8.674, -4.347, 25.508], [-4.334, -7.299, 25.477], [-4.341, -1.474, 25.475]]}}, {"contact_face": "(001)", "contact_strains_percent": [-4.7, -4.7], "area_angstrom2": 37.6, "formula": "Ga14Rh10Sb14Sn16", "electron_barrier_eV": 0.2, "hole_barrier_eV": 0.33, "interface_energy_J_per_m2": 0.52, "depth_of_the_deepest_atom_whose_bonding_differs_from_the_bulks_angstrom": 4.6, "k_mesh": [4, 4, 1], "largest_force_eV_per_angstrom": 0.107, "relaxation_settled": true, "thickest_mixed_layer_angstrom": 0.0, "contact_atoms": 26, "contact_atoms_over_3.6_angstrom_from_the_semiconductors": 16, "structure_from_the_learned_potential": {"lattice_angstrom": [[4.336, 4.336, 0.0], [-4.336, 4.336, 0.0], [-2.158, 2.144, 33.8]], "species": ["Rh", "Rh", "Sn", "Sn", "Sn", "Sn", "Rh", "Rh", "Ga", "Sb", "Sb", "Ga", "Ga", "Sb", "Sb", "Ga", "Ga", "Sb", "Sb", "Ga", "Ga", "Sb", "Sb", "Ga", "Ga", "Sb", "Sb", "Ga", "Ga", "Sb", "Sb", "Ga", "Ga", "Sb", "Sb", "Ga", "Rh", "Rh", "Sn", "Sn", "Sn", "Sn", "Rh", "Rh", "Sn", "Sn", "Sn", "Sn", "Rh", "Rh", "Sn", "Sn", "Sn", "Sn"], "cartesian_positions_angstrom": [[2.159, 6.525, -14.675], [2.173, 2.192, -14.673], [-0.003, 1.376, -13.257], [-1.426, 4.368, -13.169], [1.418, 4.367, -13.167], [-0.003, 7.219, -12.946], [-2.078, 2.188, -11.713], [2.071, 2.185, -11.711], [-0.003, 2.325, -10.471], [2.196, 4.372, -10.06], [-2.197, 4.372, -10.059], [-0.0, 4.376, -8.482], [-0.0, 8.639, -8.436], [0.0, 2.18, -6.927], [-0.0, 6.497, -6.896], [-2.168, 2.168, -5.366], [2.168, 2.168, -5.366], [-2.168, 4.336, -3.833], [2.168, 4.336, -3.833], [0.0, 0.0, -2.3], [0.0, 4.336, -2.3], [0.0, 2.168, -0.766], [0.0, 6.504, -0.766], [-2.168, 2.168, 0.766], [2.168, 2.168, 0.766], [-2.168, 4.336, 2.3], [2.168, 4.336, 2.3], [0.0, 0.0, 3.833], [0.0, 4.336, 3.833], [0.0, 2.168, 5.366], [0.0, 6.504, 5.366], [-2.198, 2.171, 6.905], [2.197, 2.171, 6.926], [-2.137, 4.315, 8.517], [2.198, 4.36, 8.517], [0.143, 2.17, 8.931], [0.011, 0.098, 10.172], [0.011, 4.242, 10.172], [0.705, 6.506, 11.405], [-2.146, 5.084, 11.626], [2.189, 3.59, 11.627], [-0.801, 2.168, 11.721], [-4.324, 4.326, 13.134], [0.011, 4.344, 13.135], [0.752, 2.167, 14.63], [2.175, 5.069, 14.626], [-0.713, 6.503, 14.601], [-2.16, 3.597, 14.623], [0.006, 4.329, 16.131], [0.006, -0.001, 16.131], [0.739, 6.502, 17.632], [-2.162, 5.08, 17.629], [-0.732, 2.166, 17.639], [2.175, 3.613, 17.662]]}, "structure_relaxed_in_r2scan": {"lattice_angstrom": [[4.336, 4.336, 0.0], [-4.336, 4.336, 0.0], [-2.164, 2.144, 33.704]], "species": ["Rh", "Rh", "Sn", "Sn", "Sn", "Sn", "Rh", "Rh", "Ga", "Sb", "Sb", "Ga", "Ga", "Sb", "Sb", "Ga", "Ga", "Sb", "Sb", "Ga", "Ga", "Sb", "Sb", "Ga", "Ga", "Sb", "Sb", "Ga", "Ga", "Sb", "Sb", "Ga", "Ga", "Sb", "Sb", "Ga", "Rh", "Rh", "Sn", "Sn", "Sn", "Sn", "Rh", "Rh", "Sn", "Sn", "Sn", "Sn", "Rh", "Rh", "Sn", "Sn", "Sn", "Sn"], "cartesian_positions_angstrom": [[2.163, 6.534, -14.652], [2.175, 2.198, -14.652], [-0.0, 1.386, -13.226], [-1.419, 4.363, -13.165], [1.42, 4.362, -13.168], [0.001, 7.199, -12.952], [-2.06, 2.171, -11.661], [2.06, 2.169, -11.662], [-0.0, 2.27, -10.332], [2.185, 4.358, -10.076], [-2.188, 4.357, -10.075], [-0.001, 4.394, -8.489], [-0.001, 8.646, -8.458], [-0.001, 2.185, -6.921], [-0.001, 6.511, -6.901], [-2.168, 2.168, -5.366], [2.168, 2.168, -5.366], [-2.168, 4.336, -3.833], [2.168, 4.336, -3.833], [0.0, 0.0, -2.3], [0.0, 4.336, -2.3], [0.0, 2.168, -0.766], [0.0, 6.504, -0.766], [-2.168, 2.168, 0.766], [2.168, 2.168, 0.766], [-2.168, 4.336, 2.3], [2.168, 4.336, 2.3], [0.0, 0.0, 3.833], [0.0, 4.336, 3.833], [0.0, 2.168, 5.366], [0.0, 6.504, 5.366], [-2.199, 2.165, 6.928], [2.204, 2.164, 6.946], [-2.16, 4.316, 8.545], [2.177, 4.347, 8.545], [0.085, 2.166, 8.801], [-0.011, 0.103, 10.135], [-0.013, 4.229, 10.137], [0.682, 6.502, 11.431], [-2.155, 5.081, 11.64], [2.18, 3.586, 11.643], [-0.792, 2.165, 11.697], [-4.32, 4.328, 13.13], [0.016, 4.339, 13.131], [0.8, 2.164, 14.604], [2.175, 5.096, 14.6], [-0.75, 6.501, 14.582], [-2.161, 3.561, 14.596], [-0.003, 4.324, 16.094], [0.008, -0.002, 16.094], [0.77, 6.501, 17.587], [-2.163, 5.126, 17.584], [-0.767, 2.165, 17.591], [2.173, 3.576, 17.605]]}}, {"contact_face": "(301)", "contact_strains_percent": [0.4, -4.7], "area_angstrom2": 56.4, "formula": "Ga26Rh14Sb24Sn24", "electron_barrier_eV": 0.46, "hole_barrier_eV": 0.07, "interface_energy_J_per_m2": 0.66, "k_mesh": [6, 4, 1], "largest_force_eV_per_angstrom": 0.07, "relaxation_settled": true, "thickest_mixed_layer_angstrom": 0.0, "contact_atoms": 38, "contact_atoms_over_3.6_angstrom_from_the_semiconductors": 20, "structure_from_the_learned_potential": {"lattice_angstrom": [[4.336, 4.336, 0.0], [-8.672, 4.336, 0.0], [-4.335, 0.432, 38.489]], "species": ["Rh", "Sn", "Sn", "Rh", "Sn", "Sn", "Rh", "Sn", "Sn", "Rh", "Ga", "Ga", "Sb", "Sb", "Sb", "Ga", "Ga", "Ga", "Sb", "Sb", "Sb", "Ga", "Ga", "Ga", "Sb", "Sb", "Sb", "Ga", "Ga", "Ga", "Sb", "Sb", "Sb", "Ga", "Ga", "Ga", "Sb", "Sb", "Sb", "Ga", "Ga", "Ga", "Sb", "Sb", "Sb", "Ga", "Ga", "Ga", "Sb", "Sb", "Sb", "Ga", "Ga", "Ga", "Sb", "Sb", "Sb", "Ga", "Ga", "Ga", "Rh", "Rh", "Sn", "Sn", "Rh", "Sn", "Sn", "Rh", "Sn", "Sn", "Rh", "Sn", "Sn", "Rh", "Sn", "Sn", "Rh", "Sn", "Sn", "Rh", "Sn", "Sn", "Rh", "Sn", "Sn", "Rh", "Sn", "Sn"], "cartesian_positions_angstrom": [[-4.892, 2.786, -15.388], [-2.231, 3.004, -14.84], [3.45, 4.432, -14.767], [-6.807, 4.652, -14.4], [-2.651, 6.374, -13.814], [0.268, 4.989, -13.36], [-0.008, 2.243, -13.373], [-4.737, 4.093, -12.709], [2.543, 2.563, -12.53], [-2.128, 4.159, -12.478], [-8.071, 4.484, -12.138], [-1.923, 1.827, -11.763], [-2.141, 4.96, -10.029], [-6.52, 3.643, -9.982], [2.194, 4.197, -9.978], [-4.298, 4.369, -8.51], [-0.012, 4.401, -8.481], [-4.327, 8.604, -8.419], [-4.37, 6.468, -6.868], [0.002, 2.179, -6.958], [0.036, 6.547, -6.908], [-2.168, 2.168, -5.366], [-2.168, 6.504, -5.366], [2.168, 2.168, -5.366], [-2.168, 4.336, -3.833], [-6.504, 4.336, -3.833], [2.168, 4.336, -3.833], [4.336, 4.336, -2.3], [0.0, 4.336, -2.3], [-4.336, 4.336, -2.3], [0.0, 2.168, -0.766], [0.0, 6.504, -0.766], [-4.336, 6.504, -0.766], [-2.168, 6.504, 0.766], [2.168, 2.168, 0.766], [-2.168, 2.168, 0.766], [-6.504, 4.336, 2.3], [2.168, 4.336, 2.3], [-2.168, 4.336, 2.3], [0.0, 4.336, 3.833], [-4.336, 4.336, 3.833], [0.0, 0.0, 3.833], [0.0, 6.504, 5.366], [-4.336, 6.504, 5.366], [0.0, 2.168, 5.366], [2.17, 2.159, 6.909], [-2.159, 2.152, 6.908], [-2.179, 6.542, 6.903], [-2.202, 4.354, 8.387], [2.246, 4.307, 8.458], [-6.602, 4.356, 8.494], [0.014, 4.315, 9.837], [-4.396, 4.268, 9.906], [-4.365, 8.642, 10.236], [-4.066, 2.12, 11.383], [-0.124, 2.377, 11.626], [-4.123, 6.26, 11.679], [2.185, 2.787, 12.782], [-1.68, 5.361, 12.81], [-3.524, 3.374, 13.777], [-0.93, 3.245, 14.062], [-5.234, 5.337, 14.101], [-7.046, 3.512, 14.223], [3.142, 4.902, 14.325], [-2.562, 5.347, 15.188], [0.096, 5.532, 15.376], [1.454, 2.506, 15.461], [-4.509, 7.265, 16.146], [-1.864, 3.071, 16.558], [-4.779, 4.57, 16.565], [2.161, 4.74, 17.028], [0.53, 0.722, 17.549], [-2.332, 6.478, 17.587], [-4.008, 2.371, 18.092], [0.032, 4.025, 18.549], [-5.698, 6.95, 18.598], [-5.93, 4.28, 19.099], [-3.256, 4.546, 19.604], [-1.855, 1.577, 19.6], [0.814, 1.837, 20.087], [-3.773, 7.842, 20.599], [-0.812, 6.433, 20.646], [-1.082, 3.749, 21.115], [1.59, 3.988, 21.609], [-5.664, 5.379, 21.686], [-2.991, 5.671, 22.124], [-3.243, 3.015, 22.686], [-0.296, 1.58, 22.675]]}, "structure_relaxed_in_r2scan": {"lattice_angstrom": [[4.336, 4.336, 0.0], [-8.672, 4.336, 0.0], [-4.321, 0.399, 38.508]], "species": ["Rh", "Sn", "Sn", "Rh", "Sn", "Sn", "Rh", "Sn", "Sn", "Rh", "Ga", "Ga", "Sb", "Sb", "Sb", "Ga", "Ga", "Ga", "Sb", "Sb", "Sb", "Ga", "Ga", "Ga", "Sb", "Sb", "Sb", "Ga", "Ga", "Ga", "Sb", "Sb", "Sb", "Ga", "Ga", "Ga", "Sb", "Sb", "Sb", "Ga", "Ga", "Ga", "Sb", "Sb", "Sb", "Ga", "Ga", "Ga", "Sb", "Sb", "Sb", "Ga", "Ga", "Ga", "Sb", "Sb", "Sb", "Ga", "Ga", "Ga", "Rh", "Rh", "Sn", "Sn", "Rh", "Sn", "Sn", "Rh", "Sn", "Sn", "Rh", "Sn", "Sn", "Rh", "Sn", "Sn", "Rh", "Sn", "Sn", "Rh", "Sn", "Sn", "Rh", "Sn", "Sn", "Rh", "Sn", "Sn"], "cartesian_positions_angstrom": [[-4.893, 2.8, -15.364], [-2.243, 3.014, -14.835], [3.449, 4.431, -14.77], [-6.798, 4.702, -14.441], [-2.659, 6.405, -13.771], [0.278, 4.963, -13.371], [-0.022, 2.224, -13.359], [-4.736, 4.054, -12.718], [2.551, 2.55, -12.561], [-2.114, 4.151, -12.454], [-8.048, 4.44, -12.157], [-1.925, 1.811, -11.758], [-2.144, 4.983, -10.006], [-6.502, 3.638, -9.95], [2.173, 4.188, -9.982], [-4.294, 4.363, -8.489], [-0.016, 4.398, -8.457], [-4.337, 8.601, -8.414], [-4.37, 6.466, -6.863], [-0.005, 2.173, -6.949], [0.041, 6.541, -6.896], [-2.168, 2.168, -5.366], [-2.168, 6.504, -5.366], [2.168, 2.168, -5.366], [-2.168, 4.336, -3.833], [-6.504, 4.336, -3.833], [2.168, 4.336, -3.833], [4.336, 4.336, -2.3], [0.0, 4.336, -2.3], [-4.336, 4.336, -2.3], [0.0, 2.168, -0.766], [0.0, 6.504, -0.766], [-4.336, 6.504, -0.766], [-2.168, 6.504, 0.766], [2.168, 2.168, 0.766], [-2.168, 2.168, 0.766], [-6.504, 4.336, 2.3], [2.168, 4.336, 2.3], [-2.168, 4.336, 2.3], [0.0, 4.336, 3.833], [-4.336, 4.336, 3.833], [0.0, 0.0, 3.833], [0.0, 6.504, 5.366], [-4.336, 6.504, 5.366], [0.0, 2.168, 5.366], [2.167, 2.155, 6.904], [-2.155, 2.155, 6.902], [-2.187, 6.538, 6.897], [-2.218, 4.355, 8.379], [2.25, 4.31, 8.448], [-6.643, 4.349, 8.48], [0.012, 4.318, 9.799], [-4.432, 4.253, 9.871], [-4.388, 8.636, 10.267], [-4.078, 2.122, 11.372], [-0.105, 2.407, 11.605], [-4.154, 6.206, 11.652], [2.188, 2.834, 12.776], [-1.729, 5.352, 12.765], [-3.504, 3.358, 13.748], [-0.918, 3.283, 14.034], [-5.227, 5.336, 14.067], [-7.003, 3.493, 14.252], [3.165, 4.931, 14.352], [-2.537, 5.327, 15.211], [0.111, 5.575, 15.366], [1.459, 2.522, 15.453], [-4.495, 7.276, 16.127], [-1.828, 3.056, 16.557], [-4.762, 4.573, 16.546], [2.158, 4.706, 17.037], [0.554, 0.723, 17.545], [-2.334, 6.476, 17.598], [-4.001, 2.355, 18.014], [0.028, 4.003, 18.555], [-5.687, 6.944, 18.603], [-5.876, 4.279, 19.096], [-3.226, 4.566, 19.588], [-1.865, 1.573, 19.614], [0.807, 1.826, 20.147], [-3.749, 7.83, 20.604], [-0.778, 6.447, 20.662], [-1.085, 3.765, 21.117], [1.608, 3.99, 21.626], [-5.654, 5.368, 21.716], [-2.979, 5.677, 22.13], [-3.249, 3.01, 22.708], [-0.268, 1.593, 22.718]]}}], "notes_on_the_results": {"notes": ["at hole barriers under −0.07 eV the Fermi level is inside r²SCAN's own valence band, whose holes may hold the barrier up", "the search could add or remove atoms at the chemical potentials given, as if from a reservoir, and the interface energy includes what that gained; had the two crystals been their only source, with pure elements left over, the same cells would give 0.82 J/m², or less if those elements reacted in turn", "the calculated gap is 0.2 to 0.4 eV narrower than the measured one"]}, "run_times": ["structure search with the learned potential PET-MAD, 4 runs (54 to 194 atoms): 266 to 699 s each on 16 vCPUs (AMD EPYC, Intel Xeon).", "r²SCAN relaxation in our DFT code (194 atoms): 156 s on 60 vCPUs (AMD EPYC).", "r²SCAN single point in our DFT code (194 atoms): 1,075 s on 60 vCPUs (Intel Xeon).", "r²SCAN relaxation in our DFT code, 3 runs (54 to 131 atoms): 32 to 335 s each on 16 vCPUs (AMD EPYC, Intel Xeon).", "r²SCAN single point in our DFT code (131 atoms): 177 s on 60 vCPUs (AMD EPYC).", "r²SCAN single point in our DFT code, 2 runs (54 to 88 atoms): 62 to 427 s each on 16 vCPUs (AMD EPYC, Intel Xeon)."]}